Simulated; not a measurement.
{"formula": "Cu2Al2TeSe3", "space_group": "C2", "property": "surface energy and band edges", "of": {"face": "(1 1 0)", "terminations": ["Cu, with Se at 0.74 Å beneath it as cut", "Se, with Al at 0.56 Å beneath it as cut"]}, "method": {"name": "r²SCAN on a slab, with HSE06 for the band edges that are marked so", "program": "dft", "known_error": "In our tests on ten faces, ionisation energies were on average 0.4 eV off in HSE06 and 0.8 in r²SCAN, and up to 1.1 and 1.7 too low (MgO), and seven faces' affinities 0.3 and 0.4 eV off on average, and up to 0.9 and 1.2; the surface energy is untested."}, "notes": ["The cut breaks 8.3 Cu–Se (2.42 to 2.45 Å) and 2.8 Al–Se (2.42 Å) bonds per nm², for the two new faces together.", "The slab's two sides differ, so its energy and stress are their means, and any pair of numbers is in the order of the terminations.", "The slab is bare and stoichiometric. A learned potential (PET-OMat) chose its cut and starting positions, from which r²SCAN relaxed it, with its middle held. A reconstruction may have been missed.", "The values leave out spin–orbit coupling.", "The remaining notes are on the crystal's structure and ground state.", "r²SCAN puts Cu's and Ag's filled d levels too high, so such a compound's gap is typically 0.6 to 1.1 eV too narrow, and can close."], "caution": "Some of these results are doubtful; see the notes after them.", "values": {"mean_surface_energy_J_per_m2": 0.47, "ionisation_energy_eV": [5.09, 5.2], "electron_affinity_eV": [3.71, 3.82], "ionisation_energy_hse06_eV": [5.65, 5.78], "electron_affinity_hse06_eV": [3.56, 3.68], "mean_tensile_surface_stress_averaged_over_directions_N_per_m": -0.3, "outer_atoms_move_out_from_slab_middle_A": [{"Cu": -1.04}, {"Se": -0.02}]}, "structure": {"cell": {"a": 12.59, "b": 5.707, "c": 5.71, "beta": 116.33}, "sites": [["Cu", "4c", 0.1308, 0, 0.8678], ["Al", "4c", 0.1294, 0.5241, 0.3908], ["Te", "2a", 0, 0.2559, 0], ["Se", "2b", 0, 0.7636, 0.5], ["Se", "4c", 0.25, 0.2647, 0.746]], "relaxed_in": "r²SCAN", "starting_structure": "a calculated one from the Open Quantum Materials Database", "slab": {"atoms": 32, "thickness_A": 20.4, "surface_cell": {"a": 5.71, "b": 6.91, "gamma": 113.8}}}, "ground_state": {"method": "r²SCAN", "program": "dft", "energy_above_hull_meV_per_atom": 16, "magnetic_order": "none"}, "notes_on_the_results": {"notes": ["Relaxing forms new Cu–Cu bonds of 2.61 Å.", "It moves Cu atoms by up to 1.2 Å, so the values are of a face that has rearranged, and may no longer end as it was cut.", "Another cut of this face gives 0.45 J/m², as the mean of its two sides."]}, "run_times": {"this_property": ["The learned potential PET-OMat, first guess at the structure, which DFT may not use (8 atoms): 8 s on 4 vCPUs (AMD EPYC).", "The learned potential PET-OMat, screening and relaxations of candidate slabs, 3 runs (at most 128 atoms): from 49 s (1 face) to 4.5 min (15 faces) on 16 vCPUs (AMD EPYC), summing to 6.4 min.", "r²SCAN single point, 10 runs (12 k-points, cell with vacuum): from 23 s to 30 s (both of those: 32 atoms) on 16 vCPUs (AMD EPYC), summing to 4.2 min.", "r²SCAN single point, 9 runs: from 9 s (8 atoms, 60 k-points) to 40 s (24 atoms, 6 k-points, cell with vacuum) on 4 vCPUs (AMD EPYC), summing to 4.0 min.", "r²SCAN relaxation in a fixed cell, 2 runs (24 atoms, 9 k-points, cell with vacuum, 5 steps): 2.0 to 3.0 min each on 4 vCPUs.", "r²SCAN relaxation in a fixed cell, 6 runs (9 k-points, cell with vacuum): from 25 s (24 atoms, 5 steps) to 38 s (32 atoms, 5 steps) on 16 vCPUs (AMD EPYC), summing to 2.9 min.", "r²SCAN single point with band energies, 4 runs (32 atoms, 12 k-points, bands at 29 k-points, cell with vacuum): 56 to 65 s each on 16 vCPUs (AMD EPYC), summing to 4.0 min.", "r²SCAN single point with band energies, 2 runs (8 atoms, bands at 1 k-point): 16 s (48 k-points) and 18 s (75 k-points) on 4 vCPUs (AMD EPYC).", "HSE06 single point with band energies (8 atoms, 75 k-points, bands at 2 k-points): 34 s on 16 vCPUs (AMD EPYC).", "HSE06 single point, 4 runs (24 atoms, 6 k-points, cell with vacuum): 6.2 to 7.2 min each on 16 vCPUs (AMD EPYC), summing to 27 min.", "Together these used 13 vCPU-hours.", "These runs were for 4 cuts of its faces together."]}}